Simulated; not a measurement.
{"material": "amorphous SiO₂/largely crystalline HfO₂ with an oxide layer of Sc", "family": "dipole layers between amorphous silica and largely crystalline hafnia", "design": {"dopant": "Sc", "codopant": null, "share": 50}, "added_cations_1e14_per_cm2": {"Sc": 7.26}, "method": "Learned potentials made this structure. NEP89 quenched the two films, and PET-MAD relaxed them, and then, with every mass set to 25 u, melted the middle of the stack at 5000 K, held it at 3200 K for 4.5 ps, cooled it to 1400 K in 9 ps and then to 100 K, and relaxed it. r²SCAN at 500 eV (PAW, Γ point, dipole correction) then relaxed it for up to 12 steps, towards 0.12 eV/Å. Atoms tagged 0 stayed where the potentials put them, and those tagged 2 moved as one body. The undoped stacks' and crystalline oxides' values were calculated beforehand in the DFT code, with the same PAW files. A threshold shift is the vacuum step of a blank, which is the same stack with a layer of HfO₂, less this stack's.", "check_against_measurements": "This method missed its check: for six elements, differences between mean shifts were 0.32 V off, where 0.25 was allowed and predicting no change gives 0.44. That supports a large change's direction, and not its size. The other quantities are unchecked. Measured with Sc alone, in other stacks: −0.05 V for a whole film of its oxide, with fixed charge taken out (Adachi et al., ECS Transactions 11(4), 157, 2007).", "limits": "There is no silicon channel, gate metal or fixed charge, and the layer was put at the interface by hand. The potentials have no explicit long-range electrostatics. PET-MAD's energies favour large dipoles more than r²SCAN's do, so it probably exaggerates differences between layers. The slab's free faces can set its gap. The melt's height is fixed by an assumed volume for each oxide, which the added thickness mostly repeats.", "note": "This is one small glass. Its step scatters from glass to glass by 0.6 to 1.2 V, depending on the layer, so only the mean of many is a prediction. A state's shares are as the DFT code divides it among the atoms, and another division would give other shares.", "zero_of_the_shifts": "The blank only adds HfO₂ to HfO₂, which should shift nothing, yet its vacuum step lies 0.26 ± 0.05 V from that of the stack with no layer, for an unknown cause. So the zero of these shifts is unsure by about that much, and those from the blank were mostly more negative than the measured ones. This layer's mean shift is negative from the blank and positive from the stack with no layer, so the calculation doesn't show which way it moves a threshold.", "threshold_shift_of_all_cells_V": {"mean": -0.062, "standard_error": 0.065, "cells": 127, "mean_from_the_stack_with_no_layer": 0.209}, "r2SCAN": {"vacuum_step_hafnia_less_silica_eV": -1.739, "slab_gap_eV": 3.522, "highest_filled_state_shares": {"Si": 0.04, "O": 0.95, "Hf": 0.0, "Sc": 0.01}, "lowest_empty_state_shares": {"Si": 0.0, "O": 0.47, "Hf": 0.52, "Sc": 0.01}, "threshold_shift_V": 0.888, "largest_force_left_eV_per_angstrom": 0.192, "dopants": {"Sc": {"effective_coordination_number": 4.39, "oxygen_bond_angstrom": 2.061, "share_of_its_oxygens_on_Si": 0.43, "share_of_its_oxygens_on_Hf": 0.64}}, "Si_O_Si_bridges": 41, "oxygens_on_one_Si": 14, "O_O_bonds": 0}, "structure_from_the_learned_potentials": {"cell_angstrom": [10.5, 10.5, 29.0], "elements": "Si O Si O O O O O O Si O O O O Si Si O Si O Si O O O O Si O Si Si O O Si O O Si Si Si O O O Si O Si O O O Si Si Si Si O O O O O O O O O O O Si Si O O Si O O Si O O O O O O O Hf Hf O O Hf O O O Hf O O Hf O Hf O O Hf O Hf O O Hf Hf O O Hf O O Hf O O O O Hf Hf Hf O O O O O Hf O Hf O O O O O O O O Hf Hf O O O Hf Hf Hf O O O O O O Hf Hf O O Sc O Sc O Sc O Sc Sc Sc O Sc O O Sc O O O O O", "tags": "00010100001101010001111001111001111101100101001000011001000111011110001111212111112121212121211111221211212122221112212222211211122122121222122211111111111111111111", "positions_angstrom": [[9.522, 5.212, 6.545], [1.116, 10.161, 7.756], [8.882, 2.516, 6.538], [2.376, 9.445, 11.852], [2.77, 6.05, 5.713], [0.036, 6.204, 12.545], [8.828, 3.955, 5.761], [6.67, 3.954, 9.111], [2.35, 8.626, 5.831], [1.227, 9.735, 6.166], [1.319, 5.401, 14.914], [2.17, 9.129, 15.804], [7.623, 1.512, 6.271], [3.999, 8.145, 10.243], [9.323, 7.994, 6.485], [3.381, 4.528, 9.338], [2.025, 3.406, 5.45], [4.542, 7.228, 8.996], [2.175, 1.933, 7.501], [1.376, 2.225, 12.527], [8.826, 1.304, 10.754], [0.22, 1.361, 9.237], [0.317, 3.1, 11.651], [5.944, 7.46, 8.177], [6.15, 8.318, 6.797], [0.493, 0.952, 13.03], [9.296, 7.098, 12.094], [10.248, 8.027, 9.566], [2.85, 0.32, 9.564], [8.635, 5.38, 7.913], [1.447, 2.0, 6.044], [7.005, 0.592, 12.999], [6.213, 2.122, 10.94], [5.714, 1.193, 12.167], [10.398, 5.789, 15.575], [9.319, 0.465, 9.4], [1.71, 0.561, 5.323], [4.202, 3.125, 9.565], [5.147, 2.224, 13.309], [3.375, 7.465, 6.281], [9.518, 6.581, 5.703], [7.629, 5.79, 14.167], [7.717, 8.217, 6.377], [4.512, 5.706, 9.498], [3.365, 7.484, 7.906], [2.111, 4.739, 6.426], [2.582, 7.943, 11.079], [8.258, 4.146, 8.888], [6.875, 0.624, 7.438], [3.033, 4.495, 7.722], [9.944, 7.774, 7.991], [10.48, 4.902, 17.005], [10.404, 7.367, 15.905], [5.924, 9.937, 6.89], [8.842, 2.826, 8.136], [9.843, 9.556, 9.939], [4.935, 7.755, 5.826], [0.576, 4.932, 6.925], [10.242, 9.147, 5.797], [1.299, 7.811, 10.053], [9.233, 2.829, 11.365], [5.738, 2.698, 9.505], [5.98, 1.523, 8.43], [9.258, 7.1, 10.45], [3.15, 0.222, 11.149], [8.868, 4.053, 10.381], [7.948, 6.408, 12.703], [1.67, 0.915, 8.653], [10.326, 1.927, 6.166], [8.086, 10.448, 8.283], [2.243, 4.693, 10.436], [4.702, 0.097, 11.569], [1.674, 0.945, 19.946], [9.866, 10.129, 14.829], [1.392, 4.68, 23.672], [1.108, 8.204, 17.209], [8.398, 6.125, 22.142], [7.918, 8.909, 19.425], [2.6, 3.679, 18.82], [9.804, 8.711, 19.653], [8.526, 2.748, 12.8], [2.719, 0.439, 17.653], [6.641, 2.29, 21.666], [9.034, 0.181, 16.56], [1.386, 2.237, 23.61], [10.216, 7.181, 18.605], [3.141, 3.532, 23.249], [1.516, 5.98, 20.102], [6.642, 3.539, 23.253], [1.899, 8.71, 19.25], [4.896, 9.931, 23.669], [1.439, 2.062, 18.157], [10.139, 7.532, 21.651], [3.397, 10.303, 19.426], [4.836, 8.566, 16.352], [10.271, 9.686, 17.919], [6.682, 5.262, 19.079], [3.98, 3.482, 20.09], [6.646, 10.259, 21.856], [8.398, 9.937, 23.667], [3.98, 10.37, 16.172], [3.146, 5.003, 21.857], [5.603, 3.496, 18.939], [9.108, 3.156, 17.23], [10.142, 10.258, 21.845], [5.184, 1.691, 15.998], [3.14, 2.282, 21.661], [0.01, 1.659, 16.845], [4.896, 0.874, 22.147], [10.146, 8.786, 23.235], [1.393, 0.871, 22.134], [10.134, 2.286, 21.655], [4.677, 5.617, 20.022], [6.077, 6.741, 17.89], [10.319, 3.253, 18.883], [8.394, 2.244, 23.618], [4.896, 6.122, 22.146], [3.029, 0.68, 14.543], [3.147, 8.785, 23.239], [6.656, 7.538, 21.66], [3.149, 7.531, 21.656], [3.148, 10.255, 21.848], [4.89, 4.683, 23.677], [8.395, 5.722, 20.014], [8.264, 2.024, 15.594], [1.395, 7.489, 23.605], [4.594, 1.375, 20.04], [3.136, 7.075, 19.465], [6.302, 8.785, 18.114], [8.405, 7.494, 23.617], [6.645, 5.01, 21.863], [8.02, 1.552, 18.052], [8.393, 0.878, 22.14], [1.395, 6.117, 22.138], [7.068, 2.543, 14.131], [4.888, 2.24, 23.623], [7.457, 9.546, 16.728], [4.901, 7.49, 23.615], [8.395, 4.688, 23.674], [10.144, 5.004, 21.853], [4.538, 8.566, 19.486], [6.651, 8.787, 23.245], [10.141, 3.534, 23.245], [1.396, 9.931, 23.66], [2.728, 6.867, 12.229], [1.436, 9.997, 14.149], [4.115, 4.859, 15.656], [5.164, 6.586, 15.994], [9.025, 5.283, 14.89], [9.057, 0.0, 12.985], [2.134, 3.31, 13.45], [2.369, 4.816, 16.545], [3.654, 2.732, 14.832], [1.668, 5.204, 12.362], [5.176, 0.007, 18.032], [6.073, 1.811, 17.884], [2.578, 1.611, 11.661], [2.586, 6.704, 17.552], [10.289, 5.255, 19.299], [2.397, 2.831, 16.424], [6.781, 6.825, 15.035], [7.615, 4.382, 17.604], [9.373, 8.668, 12.565], [6.733, 4.44, 14.117]]}, "structure_after_r2SCAN": {"cell_angstrom": [10.5, 10.5, 29.0], "elements": "Si O Si O O O O O O Si O O O O Si Si O Si O Si O O O O Si O Si Si O O Si O O Si Si Si O O O Si O Si O O O Si Si Si Si O O O O O O O O O O O Si Si O O Si O O Si O O O O O O O Hf Hf O O Hf O O O Hf O O Hf O Hf O O Hf O Hf O O Hf Hf O O Hf O O Hf O O O O Hf Hf Hf O O O O O Hf O Hf O O O O O O O O Hf Hf O O O Hf Hf Hf O O O O O O Hf Hf O O Sc O Sc O Sc O Sc Sc Sc O Sc O O Sc O O O O O", "tags": "00010100001101010001111001111001111101100101001000011001000111011110001111212111112121212121211111221211212122221112212222211211122122121222122211111111111111111111", "positions_angstrom": [[9.522, 5.212, 6.545], [1.116, 10.161, 7.756], [8.882, 2.516, 6.538], [2.326, 9.398, 11.813], [2.77, 6.05, 5.713], [-0.134, 5.959, 12.44], [8.828, 3.955, 5.761], [6.67, 3.954, 9.111], [2.35, 8.626, 5.831], [1.227, 9.735, 6.166], [0.972, 5.314, 14.858], [1.714, 9.003, 15.687], [7.623, 1.512, 6.271], [3.96, 8.086, 10.269], [9.323, 7.994, 6.485], [3.39, 4.533, 9.322], [2.025, 3.406, 5.45], [4.542, 7.228, 8.996], [2.175, 1.933, 7.501], [1.34, 2.134, 12.491], [8.787, 1.343, 10.668], [0.218, 1.372, 9.21], [0.4, 3.019, 11.491], [5.944, 7.46, 8.177], [6.15, 8.318, 6.797], [0.39, 0.886, 12.918], [9.384, 7.166, 12.126], [10.222, 8.055, 9.565], [2.842, 0.306, 9.561], [8.635, 5.38, 7.913], [1.447, 2.0, 6.044], [7.014, 0.607, 12.86], [6.124, 2.158, 10.981], [5.639, 1.144, 12.158], [10.03, 5.678, 15.48], [9.317, 0.482, 9.356], [1.71, 0.561, 5.323], [4.188, 3.122, 9.543], [5.096, 2.103, 13.374], [3.375, 7.465, 6.281], [9.518, 6.581, 5.703], [7.374, 5.896, 13.985], [7.717, 8.217, 6.377], [4.532, 5.698, 9.473], [3.365, 7.484, 7.906], [2.111, 4.739, 6.426], [2.521, 7.893, 11.068], [8.258, 4.146, 8.888], [6.875, 0.624, 7.438], [3.033, 4.495, 7.722], [9.944, 7.774, 7.991], [10.079, 4.801, 16.904], [9.969, 7.264, 15.777], [5.924, 9.937, 6.89], [8.842, 2.826, 8.136], [9.844, 9.594, 9.947], [4.935, 7.755, 5.826], [0.576, 4.932, 6.925], [10.242, 9.147, 5.797], [1.267, 7.78, 10.014], [9.307, 2.826, 11.273], [5.724, 2.703, 9.503], [5.98, 1.523, 8.43], [9.201, 7.215, 10.492], [3.13, 0.16, 11.143], [8.897, 4.086, 10.363], [7.926, 6.852, 12.796], [1.67, 0.915, 8.653], [10.326, 1.927, 6.166], [8.086, 10.448, 8.283], [2.25, 4.714, 10.413], [4.688, 0.014, 11.538], [1.149, 0.852, 19.874], [9.444, 10.194, 14.713], [0.864, 4.615, 23.596], [0.616, 8.129, 17.103], [7.869, 6.06, 22.066], [7.444, 8.842, 19.34], [2.143, 3.597, 18.717], [9.336, 8.642, 19.548], [8.686, 2.736, 12.742], [2.187, 0.281, 17.592], [6.112, 2.225, 21.59], [8.534, 0.149, 16.439], [0.858, 2.172, 23.533], [9.716, 7.102, 18.5], [2.613, 3.468, 23.172], [0.986, 5.877, 20.03], [6.114, 3.474, 23.176], [1.347, 8.609, 19.188], [4.367, 9.866, 23.592], [0.959, 1.962, 18.066], [9.611, 7.467, 21.575], [2.873, 10.18, 19.367], [4.4, 8.431, 16.264], [9.749, 9.593, 17.773], [6.193, 5.196, 19.052], [3.483, 3.417, 20.014], [6.117, 10.194, 21.779], [7.87, 9.872, 23.59], [3.491, 10.222, 16.121], [2.617, 4.938, 21.78], [5.146, 3.424, 18.909], [8.638, 3.108, 17.17], [9.614, 10.194, 21.769], [4.59, 1.536, 16.16], [2.612, 2.217, 21.585], [-0.486, 1.582, 16.788], [4.367, 0.809, 22.07], [9.617, 8.721, 23.158], [0.865, 0.806, 22.058], [9.606, 2.221, 21.579], [4.147, 5.539, 19.946], [5.609, 6.636, 17.82], [9.869, 3.188, 18.812], [7.865, 2.179, 23.542], [4.367, 6.057, 22.069], [2.714, 0.507, 14.432], [2.619, 8.72, 23.163], [6.127, 7.473, 21.584], [2.621, 7.466, 21.58], [2.619, 10.19, 21.772], [4.361, 4.618, 23.6], [7.892, 5.703, 19.978], [7.81, 2.126, 15.488], [0.867, 7.424, 23.528], [4.074, 1.305, 19.938], [2.602, 6.968, 19.374], [5.833, 8.68, 18.023], [7.877, 7.429, 23.541], [6.116, 4.945, 21.787], [7.519, 1.501, 17.925], [7.865, 0.813, 22.064], [0.866, 6.052, 22.062], [7.049, 2.724, 13.812], [4.36, 2.175, 23.546], [6.966, 9.497, 16.654], [4.372, 7.425, 23.539], [7.866, 4.623, 23.597], [9.616, 4.939, 21.776], [3.991, 8.429, 19.414], [6.122, 8.722, 23.168], [9.613, 3.469, 23.168], [0.868, 9.866, 23.583], [2.559, 6.843, 12.253], [1.12, 9.753, 13.944], [3.767, 4.694, 15.651], [4.776, 6.471, 15.91], [8.655, 5.189, 14.771], [8.988, -0.014, 12.832], [2.005, 3.251, 13.436], [1.959, 4.687, 16.505], [3.395, 2.61, 14.894], [1.582, 5.108, 12.312], [4.666, -0.17, 18.041], [5.532, 1.651, 17.947], [2.603, 1.546, 11.702], [2.081, 6.621, 17.466], [9.756, 5.191, 19.212], [1.949, 2.708, 16.349], [6.393, 6.71, 14.943], [7.261, 4.416, 17.637], [9.909, 8.662, 12.621], [6.563, 4.579, 13.51]]}, "run_times": ["melt and quench of 2 cells with the learned potential PET-MAD, 64 runs (164 atoms): 3,988 to 5,623 s each on 4 vCPUs (AMD EPYC).", "r²SCAN relaxation, 127 runs (164 atoms): 100 to 1,087 s each on 16 vCPUs (AMD EPYC, Intel Xeon).", "HSE06 single point, 4 runs (164 atoms): 388 to 533 s each on 16 vCPUs (AMD EPYC)."]}